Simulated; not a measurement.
{"formula": "LiAlH4", "space_group": "P2_1/c", "property": "elastic stiffness", "method": {"name": "r²SCAN, from the stresses under strains of about 1% with the atoms relaxed, at 0 K", "program": "dft", "known_error": "In our tests of r²SCAN on semiconductors and insulators without moments, the bulk modulus was typically 6% from the measured one (167 crystals), and the shear modulus 4%, mostly too high (57)."}, "notes": ["The constants are the independent ones, in Voigt's notation, with x along a and y in the plane of a and b.", "The first three moduli are a polycrystal's, as Hill's means of Reuss's and Voigt's bounds, and they give the sound speeds and the Debye temperature. The hydrostatic bulk modulus is a single crystal's, in the limit of zero pressure. The minimum conductivity is Cahill's estimate of what vibrations alone would carry in the same solid fully disordered, at high temperature, and isn't the crystal's.", "An elastically stable crystal can still have unstable vibrations.", "The remaining notes are on the crystal's structure and ground state.", "A real form can lie above another if it is made at high pressure or temperature. DFT can also misrank two forms, as r²SCAN puts rutile above anatase, and hcp Co above bcc.", "The gap in r²SCAN is typically 20 to 30% too narrow, by our tests."], "caution": "The crystal's structure or ground state is in some doubt; see the notes after the results.", "structure": {"cell": {"a": 4.81, "b": 7.787, "c": 7.768, "beta": 112.1}, "sites": [["Li", "4e", 0.0745, 0.0357, 0.3263], ["Al", "4e", 0.3586, 0.7017, 0.5684], ["H", "4e", 0.1424, 0.6287, 0.0222], ["H", "4e", 0.2571, 0.5817, 0.3857], ["H", "4e", 0.2982, 0.2365, 0.373], ["H", "4e", 0.3217, 0.599, 0.7391]], "relaxed_in": "r²SCAN", "starting_structure": "a measured one, of the deuterated compound, from the Crystallography Open Database"}, "values": {"bulk_modulus_GPa": 15.0, "shear_modulus_GPa": 10.5, "young_modulus_GPa": 25.6, "poisson_ratio": 0.22, "elastically_stable": true, "elastic_constants_GPa": {"C11": 27.4, "C12": 3.2, "C13": 10.6, "C22": 30.5, "C23": 11.4, "C33": 29.5, "C44": 11.6, "C55": 11.8, "C66": 9.9, "C15": -1.7, "C25": 0.2, "C35": -3.9, "C46": -0.3}, "density_g_per_cm3": 0.94, "hydrostatic_bulk_modulus_GPa": 14.7, "bulk_modulus_bounds_GPa": [14.7, 15.3], "shear_modulus_bounds_GPa": [10.2, 10.8], "universal_anisotropy_index": 0.32, "bulk_over_shear_modulus": 1.43, "young_moduli_along_x_y_z_GPa": [23.6, 25.8, 21.0], "linear_compressibilities_along_x_y_z_per_TPa": [28.2, 23.9, 15.7], "longitudinal_sound_speed_km_per_s": 5.57, "transverse_sound_speed_km_per_s": 3.35, "mean_sound_speed_km_per_s": 3.71, "debye_temperature_K": 493, "minimum_lattice_thermal_conductivity_W_per_m_K": 1.4}, "measured": ["Measured: density 0.917 g/cm³ (monoclinic).", "Measured: density 0.917 g/cm³ (relative density)."], "ground_state": {"method": "r²SCAN", "program": "dft", "energy_above_hull_meV_per_atom": 28, "magnetic_order": "none"}, "notes_on_the_results": {"notes": ["The remaining notes are on the crystal's structure and ground state.", "The crystal lies 28 meV per atom above another structure of this formula, one from our own calculations in space group P2_1/c too but with its atoms arranged differently."]}, "run_times": {"this_property": ["r²SCAN relaxation in a fixed cell for the elastic constants, 9 runs (24 atoms, 72 k-points): from 5 s (2 steps) to 15 s (5 steps) on 16 vCPUs, summing to 85 s."]}}